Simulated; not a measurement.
{"formula": "ZrIr", "space_group": "Cmcm", "property": "shifts of the vibrations at Γ with pressure", "method": {"name": "harmonic modes at Γ, from force constants by perturbation theory in r²SCAN, in cells with 2% less and more volume, with the shape and atoms relaxed", "program": "The DFT code, with our own scripts for the modes and their slopes", "known_error": "In our only test on a metal, Sb, the slope was nearly twice the measured one, while in 14 insulators without moments, half of 62 measured slopes, all under 10 cm⁻¹ per GPa, were met within 0.4."}, "notes": ["A Grüneisen parameter is −d ln ν/d ln V, and a slope is that times the frequency over the bulk modulus, both at zero pressure and 0 K.", "In our tests, two codes' Grüneisen parameters differed by up to 0.15 for lines above 170 cm⁻¹, and mostly by up to 0.4 for those from 90 to 150, and none under 90 was compared. For a line near 90 cm⁻¹ that pressure softens fast, they were −5.9 and −4.4.", "In our tests on 20 non-magnetic metals in r²SCAN, 1.5 times the k-points along each axis changed the highest line's Grüneisen parameter by 3% or less in 18, and by 10 and 14% in the other two.", "The k-points can move a metal's low modes far: in our tests a denser mesh raised one by half in one metal, and made a large imaginary one real in another.", "The values leave out spin–orbit coupling."], "caution": "Some of these results are doubtful; see the notes after them.", "values": {"highest_mode_slope_cm-1_per_GPa": 1.9, "highest_mode_gruneisen_parameter": 1.56, "least_gruneisen_parameter_of_modes_from_50_cm-1": 1.0, "modes": [{"frequency_cm-1": 65, "symmetry": "B1g", "allowed_in": "Raman", "gruneisen_parameter": 1.5, "slope_cm-1_per_GPa": 0.5, "kinetic_energy_and_motion": "Ir 76%, Zr 24%"}, {"frequency_cm-1": 74, "symmetry": "B3u", "allowed_in": "infrared", "gruneisen_parameter": 2.1, "slope_cm-1_per_GPa": 0.8, "kinetic_energy_and_motion": "Ir 71%, Zr 29%"}, {"frequency_cm-1": 74, "symmetry": "B3g", "allowed_in": "Raman", "gruneisen_parameter": 1.1, "slope_cm-1_per_GPa": 0.4, "kinetic_energy_and_motion": "Ir 91%"}, {"frequency_cm-1": 77, "symmetry": "B1u", "allowed_in": "infrared", "gruneisen_parameter": 1.0, "slope_cm-1_per_GPa": 0.4, "kinetic_energy_and_motion": "Ir 70%, Zr 30%"}, {"frequency_cm-1": 102, "symmetry": "B2u", "allowed_in": "infrared", "gruneisen_parameter": 3.0, "slope_cm-1_per_GPa": 1.5, "kinetic_energy_and_motion": "Ir 75%, Zr 25%"}, {"frequency_cm-1": 106, "symmetry": "B1g", "allowed_in": "Raman", "gruneisen_parameter": 1.9, "slope_cm-1_per_GPa": 1.0, "kinetic_energy_and_motion": "Ir 99%"}, {"frequency_cm-1": 113, "symmetry": "B3g", "allowed_in": "Raman", "gruneisen_parameter": 1.2, "slope_cm-1_per_GPa": 0.7, "kinetic_energy_and_motion": "Ir 86%"}, {"frequency_cm-1": 121, "symmetry": "Ag", "allowed_in": "Raman", "gruneisen_parameter": 1.6, "slope_cm-1_per_GPa": 1.0, "kinetic_energy_and_motion": "Ir 100%"}, {"frequency_cm-1": 132, "symmetry": "Ag", "allowed_in": "Raman", "gruneisen_parameter": 1.8, "slope_cm-1_per_GPa": 1.1, "kinetic_energy_and_motion": "Ir 91%"}, {"frequency_cm-1": 132, "symmetry": "B1g", "allowed_in": "Raman", "gruneisen_parameter": 2.9, "slope_cm-1_per_GPa": 1.9, "kinetic_energy_and_motion": "Zr 89%"}, {"frequency_cm-1": 133, "symmetry": "B3u", "allowed_in": "infrared", "gruneisen_parameter": 2.7, "slope_cm-1_per_GPa": 1.8, "kinetic_energy_and_motion": "Zr 63%, Ir 37%"}, {"frequency_cm-1": 139, "symmetry": "B1u", "allowed_in": "infrared", "gruneisen_parameter": 3.2, "slope_cm-1_per_GPa": 2.2, "kinetic_energy_and_motion": "Zr 70%, Ir 30%"}, {"frequency_cm-1": 162, "symmetry": "B2u", "allowed_in": "infrared", "gruneisen_parameter": 2.4, "slope_cm-1_per_GPa": 1.9, "kinetic_energy_and_motion": "Ir 54%, Zr 46%"}, {"frequency_cm-1": 169, "symmetry": "B1g", "allowed_in": "Raman", "gruneisen_parameter": 2.2, "slope_cm-1_per_GPa": 1.9, "kinetic_energy_and_motion": "Zr 86%"}, {"frequency_cm-1": 171, "symmetry": "B3g", "allowed_in": "Raman", "gruneisen_parameter": 2.53, "slope_cm-1_per_GPa": 2.2, "kinetic_energy_and_motion": "Zr 92%"}, {"frequency_cm-1": 174, "symmetry": "B1u", "allowed_in": "infrared", "gruneisen_parameter": 2.61, "slope_cm-1_per_GPa": 2.3, "kinetic_energy_and_motion": "Zr 68%, Ir 32%"}, {"frequency_cm-1": 178, "symmetry": "B3u", "allowed_in": "infrared", "gruneisen_parameter": 2.38, "slope_cm-1_per_GPa": 2.1, "kinetic_energy_and_motion": "Zr 76%, Ir 24%"}, {"frequency_cm-1": 185, "symmetry": "Ag", "allowed_in": "Raman", "gruneisen_parameter": 1.81, "slope_cm-1_per_GPa": 1.7, "kinetic_energy_and_motion": "Zr 98%"}, {"frequency_cm-1": 204, "symmetry": "B3g", "allowed_in": "Raman", "gruneisen_parameter": 2.26, "slope_cm-1_per_GPa": 2.3, "kinetic_energy_and_motion": "Zr 85%, Ir 15%"}, {"frequency_cm-1": 209, "symmetry": "B2u", "allowed_in": "infrared", "gruneisen_parameter": 1.55, "slope_cm-1_per_GPa": 1.6, "kinetic_energy_and_motion": "Zr 96%"}, {"frequency_cm-1": 237, "symmetry": "Ag", "allowed_in": "Raman", "gruneisen_parameter": 1.56, "slope_cm-1_per_GPa": 1.9, "kinetic_energy_and_motion": "Zr 92%"}], "bulk_modulus_GPa": 200, "percent_change_of_axes_for_1_percent_of_volume": {"a": 0.38, "b": 0.38, "c": 0.25}}, "structure": {"cell": {"a": 3.412, "b": 19.725, "c": 4.35}, "sites": [["Zr", "4c", 0, 0.0611, 0.25], ["Zr", "4c", 0, 0.8049, 0.25], ["Ir", "4c", 0, 0.4435, 0.25], ["Ir", "4c", 0, 0.6679, 0.25]], "relaxed_in": "r²SCAN", "starting_structure": "a calculated one from the Materials Project"}, "ground_state": {"method": "r²SCAN", "program": "dft", "energy_above_hull_meV_per_atom": 0, "magnetic_order": "none"}, "notes_on_the_results": {"notes": ["If it's really a metal, free electrons largely hide the infrared lines.", "A separate calculation of its harmonic spectrum, by frozen waves, found no imaginary mode at its own wavevectors."]}, "run_times": {"this_property": ["r²SCAN relaxation in a fixed cell, 6 runs (8 atoms, 640 k-points): from 7 s (2 steps) to 38 s (5 steps) on 16 vCPUs, summing to 2.3 min.", "r²SCAN DFPT Γ-point phonons with their ground state, 3 runs (8 atoms, 640 k-points): 9.4 to 23 min each on 16 vCPUs, summing to 53 min.", "Together these used 15 vCPU-hours."]}}